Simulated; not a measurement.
{"material": "amorphous Ge₀.₇Si₀.₃O₂ on 4H-SiC", "family": "amorphous insulators on GaN and silicon carbide", "design": {"channel": "4H-SiC", "host": "Ge", "guest": "Si", "share": 0.3, "nitrogen": 0}, "what": "one periodic stack of amorphous Ge₀.₇Si₀.₃O₂ and 4H-SiC(0001), with two interfaces", "formula": "C120Ge25H24O84Si131", "method": "Quenched from the melt with the learned potential PET-MAD, and partly relaxed in r²SCAN with the channel's inner planes held. The barriers use this stack's line-up, HSE06 edges for the channel, and dielectric-dependent PBE0 edges for the vibrating glass. The channel is two mirrored halves, whose backs are capped with hydrogen and face each other across a gap.", "check_against_measurements": {"summary": "Barriers for holes were compared with 18 photoemission values from three groups, mostly of simple oxides on GaN. A change of insulator within one group's values was 0.63 eV off, against 1.03 eV for predicting no change, but among the metal oxides alone it was hardly better than predicting no change. Barriers for electrons failed the same check (1.6 eV off, no better than no change), and oxynitrides, the interface's own dipole and the other properties are unchecked.", "properties": {"barrier for holes": {"bar": "missed, with an error in a change of 0.63 eV, where 0.5 was allowed and predicting no change gives 1.03", "least_change_taken_as_resolved": "0.65 eV"}}, "failed": {"barrier for electrons": "an error in a change of 1.63 eV, against a bar of 0.50 and 1.60 for predicting no change"}}, "known_limit": "Against 12 measured cases on GaN and SiC, ten of this method's conduction edges were within about 0.8 eV, as often high as low. MgO's was about 3 eV too low, and that of an oxide of Al and Ti 1.5 eV too high. So a change in the barrier for electrons between insulators was no better than predicting none.", "caveats": ["By our own rule, a cell is partly crystallised if its cations' strongest Bragg peak is over half a perfect crystal's. Glassy ones have 0.15 to 0.4 of it, and some lie between.", "The hybrid's gaps of these glasses can miss those of real films by about 2 eV either way. Silica's is 9.9 eV against a measured 8.9 (Afanas'ev and Stesmans, 2000), and MgO's barriers on GaN are 2.3 eV for holes and 0.1 for electrons, against a measured 1.2 and 2.8 (Supardan and colleagues, 2019)."], "quench_ps": 14.1, "partly_crystallised": false, "strongest_bragg_peak_of_the_cations": 0.272, "barriers_ev": {"electrons": 0.555, "holes": 3.756}, "r2scan_gap_at_one_k_point_ev": 0.045, "largest_force_left_ev_angstrom": 0.509, "structure_from_learned_potential": {"lattice_angstrom": [[9.228, 5.328, 0.0], [-9.228, 5.328, 0.0], [0.0, 0.0, 47.131]], "sites_fractional": [["Si", 0.0039, 0.4989, 0.5804], ["Si", 0.1668, 0.8345, 0.5804], ["Si", 0.9978, 0.9961, 0.5821], ["Si", 0.1668, 0.332, 0.5798], ["Si", 0.3337, 0.6681, 0.5809], ["Si", 0.3276, 0.1732, 0.5845], ["Si", 0.5018, 0.5032, 0.5818], ["Si", 0.6672, 0.8367, 0.5823], ["Si", 0.4973, 0.0011, 0.581], ["Si", 0.6649, 0.3337, 0.5812], ["Si", 0.8337, 0.6606, 0.5826], ["Si", 0.8365, 0.1717, 0.5824], ["C", 0.1677, 0.6678, 0.5672], ["C", 0.3321, 0.0055, 0.5684], ["C", 0.1623, 0.1634, 0.5677], ["C", 0.3347, 0.502, 0.568], ["C", 0.5004, 0.8347, 0.5677], ["C", 0.498, 0.3344, 0.5686], ["C", 0.67, 0.6695, 0.5689], ["C", 0.8339, 0.0025, 0.5689], ["C", 0.6663, 0.1667, 0.5687], ["C", 0.8344, 0.4978, 0.5677], ["C", 0.9977, 0.8299, 0.5685], ["C", 0.001, 0.3331, 0.5668], ["Si", 0.1669, 0.6668, 0.5278], ["Si", 0.3332, 0.0019, 0.5285], ["Si", 0.1659, 0.1655, 0.5282], ["Si", 0.3338, 0.5006, 0.5281], ["Si", 0.5002, 0.8335, 0.5281], ["Si", 0.499, 0.333, 0.5287], ["Si", 0.6675, 0.6672, 0.5287], ["Si", 0.8336, 0.0008, 0.5287], ["Si", 0.6666, 0.1665, 0.5285], ["Si", 0.8334, 0.4998, 0.5281], ["Si", 0.9992, 0.8325, 0.5284], ["Si", 0.9998, 0.3329, 0.5277], ["C", 0.1667, 0.5, 0.5148], ["C", 0.3333, 0.8333, 0.5148], ["C", 0.1667, 1.0, 0.5148], ["C", 0.3333, 0.3333, 0.5148], ["C", 0.5, 0.6667, 0.5148], ["C", 0.5, 0.1667, 0.5148], ["C", 0.6667, 0.5, 0.5148], ["C", 0.8333, 0.8333, 0.5148], ["C", 0.6667, 1.0, 0.5148], ["C", 0.8333, 0.3333, 0.5148], ["C", 0.0, 0.6667, 0.5148], ["C", 0.0, 0.1667, 0.5148], ["Si", 0.1667, 0.5, 0.4746], ["Si", 0.3333, 0.8333, 0.4746], ["Si", 0.1667, 1.0, 0.4746], ["Si", 0.3333, 0.3333, 0.4746], ["Si", 0.5, 0.6667, 0.4746], ["Si", 0.5, 0.1667, 0.4746], ["Si", 0.6667, 0.5, 0.4746], ["Si", 0.8333, 0.8333, 0.4746], ["Si", 0.6667, 1.0, 0.4746], ["Si", 0.8333, 0.3333, 0.4746], ["Si", 0.0, 0.6667, 0.4746], ["Si", 0.0, 0.1667, 0.4746], ["C", 0.1667, 0.6667, 0.4612], ["C", 0.3333, 0.0, 0.4612], ["C", 0.1667, 0.1667, 0.4612], ["C", 0.3333, 0.5, 0.4612], ["C", 0.5, 0.8333, 0.4612], ["C", 0.5, 0.3333, 0.4612], ["C", 0.6667, 0.6667, 0.4612], ["C", 0.8333, 0.0, 0.4612], ["C", 0.6667, 0.1667, 0.4612], ["C", 0.8333, 0.5, 0.4612], ["C", 0.0, 0.8333, 0.4612], ["C", 0.0, 0.3333, 0.4612], ["Si", 0.1667, 0.6667, 0.4212], ["Si", 0.3333, 0.0, 0.4212], ["Si", 0.1667, 0.1667, 0.4212], ["Si", 0.3333, 0.5, 0.4212], ["Si", 0.5, 0.8333, 0.4212], ["Si", 0.5, 0.3333, 0.4212], ["Si", 0.6667, 0.6667, 0.4212], ["Si", 0.8333, 0.0, 0.4212], ["Si", 0.6667, 0.1667, 0.4212], ["Si", 0.8333, 0.5, 0.4212], ["Si", 0.0, 0.8333, 0.4212], ["Si", 0.0, 0.3333, 0.4212], ["C", 1.0, 0.5, 0.4079], ["C", 0.1667, 0.8333, 0.4079], ["C", 0.0, 0.0, 0.4079], ["C", 0.1667, 0.3333, 0.4079], ["C", 0.3333, 0.6667, 0.4079], ["C", 0.3333, 0.1667, 0.4079], ["C", 0.5, 0.5, 0.4079], ["C", 0.6667, 0.8333, 0.4079], ["C", 0.5, 1.0, 0.4079], ["C", 0.6667, 0.3333, 0.4079], ["C", 0.8333, 0.6667, 0.4079], ["C", 0.8333, 0.1667, 0.4079], ["Si", 1.0, 0.5, 0.3678], ["Si", 0.1667, 0.8333, 0.3678], ["Si", 0.0, 0.0, 0.3678], ["Si", 0.1667, 0.3333, 0.3678], ["Si", 0.3333, 0.6667, 0.3678], ["Si", 0.3333, 0.1667, 0.3678], ["Si", 0.5, 0.5, 0.3678], ["Si", 0.6667, 0.8333, 0.3678], ["Si", 0.5, 1.0, 0.3678], ["Si", 0.6667, 0.3333, 0.3678], ["Si", 0.8333, 0.6667, 0.3678], ["Si", 0.8333, 0.1667, 0.3678], ["C", 0.1667, 0.6667, 0.3544], ["C", 0.3333, 0.0, 0.3544], ["C", 0.1667, 0.1667, 0.3544], ["C", 0.3333, 0.5, 0.3544], ["C", 0.5, 0.8333, 0.3544], ["C", 0.5, 0.3333, 0.3544], ["C", 0.6667, 0.6667, 0.3544], ["C", 0.8333, 0.0, 0.3544], ["C", 0.6667, 0.1667, 0.3544], ["C", 0.8333, 0.5, 0.3544], ["C", 0.0, 0.8333, 0.3544], ["C", 0.0, 0.3333, 0.3544], ["H", 0.1667, 0.6667, 0.3317], ["H", 0.3333, 0.0, 0.3317], ["H", 0.1667, 0.1667, 0.3317], ["H", 0.3333, 0.5, 0.3317], ["H", 0.5, 0.8333, 0.3317], ["H", 0.5, 0.3333, 0.3317], ["H", 0.6667, 0.6667, 0.3317], ["H", 0.8333, 0.0, 0.3317], ["H", 0.6667, 0.1667, 0.3317], ["H", 0.8333, 0.5, 0.3317], ["H", 0.0, 0.8333, 0.3317], ["H", 0.0, 0.3333, 0.3317], ["Si", 0.0076, 0.5103, 0.9979], ["Si", 0.1698, 0.838, 0.9993], ["Si", 0.0034, 0.0085, 0.9992], ["Si", 0.1687, 0.3388, 0.0003], ["Si", 0.3362, 0.6729, 0.9999], ["Si", 0.3324, 0.1724, 0.9991], ["Si", 0.504, 0.5073, 0.0004], ["Si", 0.669, 0.8373, 0.0015], ["Si", 0.5034, 0.0069, 0.0008], ["Si", 0.6682, 0.3369, 0.0011], ["Si", 0.833, 0.6718, 0.0001], ["Si", 0.8326, 0.1722, 0.0004], ["C", 0.1698, 0.6723, 0.0136], ["C", 0.3345, 0.0057, 0.0125], ["C", 0.168, 0.1718, 0.0139], ["C", 0.3357, 0.5054, 0.0129], ["C", 0.5018, 0.8385, 0.0133], ["C", 0.5003, 0.3376, 0.0127], ["C", 0.6685, 0.6707, 0.0151], ["C", 0.8362, 0.0059, 0.013], ["C", 0.668, 0.1711, 0.0152], ["C", 0.8378, 0.5057, 0.0121], ["C", 0.0024, 0.8392, 0.012], ["C", 0.0016, 0.3401, 0.0122], ["Si", 0.1669, 0.6673, 0.0533], ["Si", 0.3333, 0.001, 0.053], ["Si", 0.1668, 0.1673, 0.0535], ["Si", 0.3338, 0.501, 0.0532], ["Si", 0.5, 0.834, 0.0535], ["Si", 0.4997, 0.3338, 0.0532], ["Si", 0.6669, 0.667, 0.0541], ["Si", 0.8341, 0.0011, 0.0533], ["Si", 0.6668, 0.1672, 0.0541], ["Si", 0.8346, 0.5011, 0.0529], ["Si", 0.0005, 0.8345, 0.0528], ["Si", 0.0002, 0.3349, 0.0529], ["C", 0.1667, 0.5, 0.0667], ["C", 0.3333, 0.8333, 0.0667], ["C", 0.1667, 1.0, 0.0667], ["C", 0.3333, 0.3333, 0.0667], ["C", 0.5, 0.6667, 0.0667], ["C", 0.5, 0.1667, 0.0667], ["C", 0.6667, 0.5, 0.0667], ["C", 0.8333, 0.8333, 0.0667], ["C", 0.6667, 1.0, 0.0667], ["C", 0.8333, 0.3333, 0.0667], ["C", 0.0, 0.6667, 0.0667], ["C", 0.0, 0.1667, 0.0667], ["Si", 0.1667, 0.5, 0.1068], ["Si", 0.3333, 0.8333, 0.1068], ["Si", 0.1667, 1.0, 0.1068], ["Si", 0.3333, 0.3333, 0.1068], ["Si", 0.5, 0.6667, 0.1068], ["Si", 0.5, 0.1667, 0.1068], ["Si", 0.6667, 0.5, 0.1068], ["Si", 0.8333, 0.8333, 0.1068], ["Si", 0.6667, 1.0, 0.1068], ["Si", 0.8333, 0.3333, 0.1068], ["Si", 0.0, 0.6667, 0.1068], ["Si", 0.0, 0.1667, 0.1068], ["C", 0.1667, 0.6667, 0.1202], ["C", 0.3333, 0.0, 0.1202], ["C", 0.1667, 0.1667, 0.1202], ["C", 0.3333, 0.5, 0.1202], ["C", 0.5, 0.8333, 0.1202], ["C", 0.5, 0.3333, 0.1202], ["C", 0.6667, 0.6667, 0.1202], ["C", 0.8333, 0.0, 0.1202], ["C", 0.6667, 0.1667, 0.1202], ["C", 0.8333, 0.5, 0.1202], ["C", 0.0, 0.8333, 0.1202], ["C", 0.0, 0.3333, 0.1202], ["Si", 0.1667, 0.6667, 0.1603], ["Si", 0.3333, 0.0, 0.1603], ["Si", 0.1667, 0.1667, 0.1603], ["Si", 0.3333, 0.5, 0.1603], ["Si", 0.5, 0.8333, 0.1603], ["Si", 0.5, 0.3333, 0.1603], ["Si", 0.6667, 0.6667, 0.1603], ["Si", 0.8333, 0.0, 0.1603], ["Si", 0.6667, 0.1667, 0.1603], ["Si", 0.8333, 0.5, 0.1603], ["Si", 0.0, 0.8333, 0.1603], ["Si", 0.0, 0.3333, 0.1603], ["C", 1.0, 0.5, 0.1735], ["C", 0.1667, 0.8333, 0.1735], ["C", 0.0, 0.0, 0.1735], ["C", 0.1667, 0.3333, 0.1735], ["C", 0.3333, 0.6667, 0.1735], ["C", 0.3333, 0.1667, 0.1735], ["C", 0.5, 0.5, 0.1735], ["C", 0.6667, 0.8333, 0.1735], ["C", 0.5, 1.0, 0.1735], ["C", 0.6667, 0.3333, 0.1735], ["C", 0.8333, 0.6667, 0.1735], ["C", 0.8333, 0.1667, 0.1735], ["Si", 1.0, 0.5, 0.2137], ["Si", 0.1667, 0.8333, 0.2137], ["Si", 0.0, 0.0, 0.2137], ["Si", 0.1667, 0.3333, 0.2137], ["Si", 0.3333, 0.6667, 0.2137], ["Si", 0.3333, 0.1667, 0.2137], ["Si", 0.5, 0.5, 0.2137], ["Si", 0.6667, 0.8333, 0.2137], ["Si", 0.5, 1.0, 0.2137], ["Si", 0.6667, 0.3333, 0.2137], ["Si", 0.8333, 0.6667, 0.2137], ["Si", 0.8333, 0.1667, 0.2137], ["C", 0.1667, 0.6667, 0.2271], ["C", 0.3333, 0.0, 0.2271], ["C", 0.1667, 0.1667, 0.2271], ["C", 0.3333, 0.5, 0.2271], ["C", 0.5, 0.8333, 0.2271], ["C", 0.5, 0.3333, 0.2271], ["C", 0.6667, 0.6667, 0.2271], ["C", 0.8333, 0.0, 0.2271], ["C", 0.6667, 0.1667, 0.2271], ["C", 0.8333, 0.5, 0.2271], ["C", 0.0, 0.8333, 0.2271], ["C", 0.0, 0.3333, 0.2271], ["H", 0.1667, 0.6667, 0.2498], ["H", 0.3333, 0.0, 0.2498], ["H", 0.1667, 0.1667, 0.2498], ["H", 0.3333, 0.5, 0.2498], ["H", 0.5, 0.8333, 0.2498], ["H", 0.5, 0.3333, 0.2498], ["H", 0.6667, 0.6667, 0.2498], ["H", 0.8333, 0.0, 0.2498], ["H", 0.6667, 0.1667, 0.2498], ["H", 0.8333, 0.5, 0.2498], ["H", 0.0, 0.8333, 0.2498], ["H", 0.0, 0.3333, 0.2498], ["O", 0.8355, 0.6402, 0.6173], ["O", 0.3508, 0.3838, 0.6651], ["O", 0.084, 0.09, 0.8158], ["O", 0.0058, 0.0741, 0.7539], ["O", 0.8091, 0.1733, 0.966], ["O", 0.527, 0.0574, 0.7509], ["Ge", 0.2026, 0.2597, 0.6447], ["O", 0.1474, 0.6402, 0.8571], ["O", 0.8947, 0.1733, 0.8328], ["O", 0.0159, 0.0303, 0.9643], ["Ge", 0.0706, 0.2256, 0.8853], ["O", 0.9567, 0.8743, 0.9059], ["Ge", 0.7644, 0.1709, 0.8104], ["O", 0.5987, 0.8659, 0.7682], ["O", 0.5673, 0.471, 0.797], ["Ge", 0.0803, 0.7815, 0.697], ["Ge", 0.9972, 0.9392, 0.6525], ["O", 0.8474, 0.1903, 0.6168], ["Ge", 0.1911, 0.6902, 0.948], ["Si", 0.4162, 0.9521, 0.8259], ["Si", 0.503, 0.4155, 0.8286], ["O", 0.0258, 0.7942, 0.6627], ["O", 0.6686, 0.6956, 0.9204], ["O", 0.0149, 0.3093, 0.7398], ["O", 0.2105, 0.0588, 0.8682], ["O", 0.0148, 0.4935, 0.6146], ["O", 0.1662, 0.3366, 0.6138], ["O", 0.0153, 0.5988, 0.7084], ["O", 0.8191, 0.1503, 0.7776], ["Ge", 0.6934, 0.4869, 0.73], ["O", 0.1791, 0.2152, 0.9129], ["O", 0.0332, 0.5349, 0.9628], ["O", 0.3101, 0.1936, 0.6179], ["O", 0.5005, 0.5353, 0.8484], ["O", 0.107, 0.6422, 0.7634], ["O", 0.2842, 0.0779, 0.7445], ["Si", 0.6675, 0.6773, 0.9538], ["Ge", 0.478, 0.763, 0.7944], ["Ge", 0.766, 0.1572, 0.8964], ["O", 0.9532, 0.621, 0.8119], ["O", 0.3166, 0.1767, 0.9642], ["O", 0.6095, 0.98, 0.6642], ["Ge", 0.9593, 0.3436, 0.6391], ["O", 0.5228, 0.0283, 0.9662], ["Si", 0.4482, 0.1315, 0.7331], ["O", 0.4335, 0.6994, 0.8764], ["O", 0.3376, 0.292, 0.8241], ["O", 0.5056, 0.8554, 0.7157], ["Ge", 0.6656, 0.8592, 0.6535], ["Ge", 0.7704, 0.4803, 0.6393], ["O", 0.8339, 0.9059, 0.6672], ["Ge", 0.0768, 0.2517, 0.822], ["O", 0.8086, 0.5382, 0.7608], ["Si", 0.1542, 0.6454, 0.7307], ["O", 0.031, 0.8529, 0.7751], ["O", 0.4562, 0.0896, 0.6996], ["Ge", 0.7789, 0.8519, 0.9004], ["Ge", 0.2406, 0.1086, 0.8316], ["O", 0.5942, 0.5774, 0.7401], ["O", 0.349, 0.8055, 0.8065], ["Ge", 0.9686, 0.667, 0.7767], ["Si", 0.5543, 0.7016, 0.8545], ["O", 0.1586, 0.3316, 0.856], ["Ge", 0.3276, 0.8342, 0.6296], ["Si", 0.0397, 0.9436, 0.8755], ["Si", 0.6645, 0.1748, 0.954], ["O", 0.7249, 0.9813, 0.9063], ["Ge", 0.0947, 0.9783, 0.7473], ["O", 0.3296, 0.0319, 0.8154], ["O", 0.9665, 0.0473, 0.8715], ["O", 0.669, 0.847, 0.6164], ["O", 0.1423, 0.0986, 0.6647], ["O", 0.333, 0.6795, 0.965], ["O", 0.8105, 0.6734, 0.9658], ["O", 0.1753, 0.8318, 0.615], ["O", 0.8504, 0.5005, 0.8644], ["O", 0.7757, 0.3367, 0.8169], ["O", 0.6698, 0.8206, 0.9672], ["Ge", 0.4738, 0.4877, 0.7675], ["O", 0.663, 0.1888, 0.9206], ["O", 0.6648, 0.3174, 0.9668], ["O", 0.661, 0.5046, 0.6639], ["O", 0.3346, 0.6836, 0.6157], ["O", 0.6651, 0.3383, 0.6155], ["O", 0.3029, 0.3485, 0.7563], ["O", 0.7658, 0.0542, 0.7288], ["O", 0.5849, 0.0433, 0.8174], ["O", 0.0016, 0.8112, 0.8544], ["O", 0.578, 0.3436, 0.8471], ["O", 0.5083, 0.5178, 0.6157], ["O", 0.229, 0.7323, 0.9122], ["O", 0.2427, 0.5601, 0.7337], ["Ge", 0.1678, 0.1849, 0.9491], ["Ge", 0.9935, 0.6475, 0.8472], ["O", 0.9904, 0.9779, 0.6163], ["O", 0.3887, 0.9181, 0.8601], ["O", 0.0192, 0.8835, 0.7156], ["O", 0.3929, 0.5854, 0.7825], ["O", 0.5792, 0.785, 0.8247], ["Ge", 0.4646, 0.937, 0.6881], ["Ge", 0.179, 0.412, 0.7586], ["Ge", 0.5122, 0.5222, 0.6527], ["O", 0.3119, 0.8312, 0.6661], ["O", 0.1765, 0.8315, 0.9645], ["O", 0.5365, 0.6864, 0.6654], ["O", 0.8597, 0.4084, 0.6589], ["O", 0.5249, 0.531, 0.9658], ["O", 0.1701, 0.3342, 0.9656], ["Ge", 0.3009, 0.7485, 0.8774], ["O", 0.1151, 0.3777, 0.795], ["O", 0.0602, 0.2985, 0.6609], ["O", 0.7075, 0.2072, 0.8664], ["O", 0.7158, 0.7799, 0.8672], ["Si", 0.6011, 0.9615, 0.7414], ["Si", 0.7318, 0.3507, 0.8493], ["Si", 0.904, 0.1451, 0.7495], ["O", 0.5435, 0.3059, 0.7382], ["O", 0.4802, 0.9884, 0.6156], ["O", 0.9525, 0.2731, 0.9012], ["O", 0.2406, 0.8144, 0.7176]]}, "structure_after_r2scan": {"lattice_angstrom": [[9.228, 5.328, 0.0], [-9.228, 5.328, 0.0], [0.0, 0.0, 47.131]], "sites_fractional": [["Si", 0.0037, 0.4963, 0.5804], ["Si", 0.1656, 0.832, 0.5804], ["Si", 0.9966, 0.9925, 0.5821], ["Si", 0.1662, 0.3295, 0.58], ["Si", 0.333, 0.665, 0.5806], ["Si", 0.3268, 0.1699, 0.5843], ["Si", 0.5009, 0.5, 0.5817], ["Si", 0.6663, 0.8337, 0.5823], ["Si", 0.4969, 0.9984, 0.5814], ["Si", 0.6644, 0.3309, 0.5811], ["Si", 0.8329, 0.6577, 0.5827], ["Si", 0.8356, 0.1686, 0.5822], ["C", 0.1666, 0.6654, 0.5673], ["C", 0.3313, 0.0027, 0.5686], ["C", 0.1608, 0.1604, 0.5678], ["C", 0.3337, 0.4986, 0.568], ["C", 0.4998, 0.8322, 0.5678], ["C", 0.497, 0.3313, 0.5687], ["C", 0.6688, 0.6665, 0.5691], ["C", 0.8327, 0.9993, 0.569], ["C", 0.6651, 0.1637, 0.5688], ["C", 0.8337, 0.4951, 0.5678], ["C", 0.9966, 0.827, 0.5686], ["C", 0.0001, 0.3303, 0.5669], ["Si", 0.1668, 0.6666, 0.5278], ["Si", 0.3333, 0.0016, 0.5286], ["Si", 0.1658, 0.1652, 0.5282], ["Si", 0.3338, 0.5003, 0.5281], ["Si", 0.5004, 0.8335, 0.5281], ["Si", 0.4991, 0.3327, 0.5286], ["Si", 0.6676, 0.667, 0.5287], ["Si", 0.8337, 0.0005, 0.5287], ["Si", 0.6665, 0.1661, 0.5285], ["Si", 0.8336, 0.4996, 0.5281], ["Si", 0.9993, 0.8321, 0.5284], ["Si", 1.0, 0.3327, 0.5277], ["C", 0.1667, 0.5, 0.5148], ["C", 0.3333, 0.8333, 0.5148], ["C", 0.1667, 1.0, 0.5148], ["C", 0.3333, 0.3333, 0.5148], ["C", 0.5, 0.6667, 0.5148], ["C", 0.5, 0.1667, 0.5148], ["C", 0.6667, 0.5, 0.5148], ["C", 0.8333, 0.8333, 0.5148], ["C", 0.6667, 1.0, 0.5148], ["C", 0.8333, 0.3333, 0.5148], ["C", 0.0, 0.6667, 0.5148], ["C", 0.0, 0.1667, 0.5148], ["Si", 0.1667, 0.5, 0.4746], ["Si", 0.3333, 0.8333, 0.4746], ["Si", 0.1667, 1.0, 0.4746], ["Si", 0.3333, 0.3333, 0.4746], ["Si", 0.5, 0.6667, 0.4746], ["Si", 0.5, 0.1667, 0.4746], ["Si", 0.6667, 0.5, 0.4746], ["Si", 0.8333, 0.8333, 0.4746], ["Si", 0.6667, 1.0, 0.4746], ["Si", 0.8333, 0.3333, 0.4746], ["Si", 0.0, 0.6667, 0.4746], ["Si", 0.0, 0.1667, 0.4746], ["C", 0.1667, 0.6667, 0.4612], ["C", 0.3333, 0.0, 0.4612], ["C", 0.1667, 0.1667, 0.4612], ["C", 0.3333, 0.5, 0.4612], ["C", 0.5, 0.8333, 0.4612], ["C", 0.5, 0.3333, 0.4612], ["C", 0.6667, 0.6667, 0.4612], ["C", 0.8333, 0.0, 0.4612], ["C", 0.6667, 0.1667, 0.4612], ["C", 0.8333, 0.5, 0.4612], ["C", 0.0, 0.8333, 0.4612], ["C", 0.0, 0.3333, 0.4612], ["Si", 0.1667, 0.6667, 0.4212], ["Si", 0.3333, 0.0, 0.4212], ["Si", 0.1667, 0.1667, 0.4212], ["Si", 0.3333, 0.5, 0.4212], ["Si", 0.5, 0.8333, 0.4212], ["Si", 0.5, 0.3333, 0.4212], ["Si", 0.6667, 0.6667, 0.4212], ["Si", 0.8333, 0.0, 0.4212], ["Si", 0.6667, 0.1667, 0.4212], ["Si", 0.8333, 0.5, 0.4212], ["Si", 0.0, 0.8333, 0.4212], ["Si", 0.0, 0.3333, 0.4212], ["C", 1.0, 0.5, 0.4079], ["C", 0.1667, 0.8333, 0.4079], ["C", 0.0, 0.0, 0.4079], ["C", 0.1667, 0.3333, 0.4079], ["C", 0.3333, 0.6667, 0.4079], ["C", 0.3333, 0.1667, 0.4079], ["C", 0.5, 0.5, 0.4079], ["C", 0.6667, 0.8333, 0.4079], ["C", 0.5, 1.0, 0.4079], ["C", 0.6667, 0.3333, 0.4079], ["C", 0.8333, 0.6667, 0.4079], ["C", 0.8333, 0.1667, 0.4079], ["Si", 1.0, 0.5, 0.3678], ["Si", 0.1667, 0.8333, 0.3678], ["Si", 0.0, 0.0, 0.3678], ["Si", 0.1667, 0.3333, 0.3678], ["Si", 0.3333, 0.6667, 0.3678], ["Si", 0.3333, 0.1667, 0.3678], ["Si", 0.5, 0.5, 0.3678], ["Si", 0.6667, 0.8333, 0.3678], ["Si", 0.5, 1.0, 0.3678], ["Si", 0.6667, 0.3333, 0.3678], ["Si", 0.8333, 0.6667, 0.3678], ["Si", 0.8333, 0.1667, 0.3678], ["C", 0.1667, 0.6667, 0.3544], ["C", 0.3333, 0.0, 0.3544], ["C", 0.1667, 0.1667, 0.3544], ["C", 0.3333, 0.5, 0.3544], ["C", 0.5, 0.8333, 0.3544], ["C", 0.5, 0.3333, 0.3544], ["C", 0.6667, 0.6667, 0.3544], ["C", 0.8333, 0.0, 0.3544], ["C", 0.6667, 0.1667, 0.3544], ["C", 0.8333, 0.5, 0.3544], ["C", 0.0, 0.8333, 0.3544], ["C", 0.0, 0.3333, 0.3544], ["H", 0.1667, 0.6667, 0.3317], ["H", 0.3333, 0.0, 0.3317], ["H", 0.1667, 0.1667, 0.3317], ["H", 0.3333, 0.5, 0.3317], ["H", 0.5, 0.8333, 0.3317], ["H", 0.5, 0.3333, 0.3317], ["H", 0.6667, 0.6667, 0.3317], ["H", 0.8333, 0.0, 0.3317], ["H", 0.6667, 0.1667, 0.3317], ["H", 0.8333, 0.5, 0.3317], ["H", 0.0, 0.8333, 0.3317], ["H", 0.0, 0.3333, 0.3317], ["Si", 0.0051, 0.5055, 0.9985], ["Si", 0.1685, 0.8343, 0.9993], ["Si", 0.0025, 0.005, 0.9988], ["Si", 0.1675, 0.335, 1.0], ["Si", 0.3353, 0.669, 0.0005], ["Si", 0.3318, 0.1688, 0.9993], ["Si", 0.5005, 0.5013, 0.0014], ["Si", 0.6671, 0.8325, 0.001], ["Si", 0.502, 0.0035, 0.0007], ["Si", 0.6668, 0.3341, 0.0011], ["Si", 0.831, 0.6673, 0.0002], ["Si", 0.8315, 0.1687, 0.0004], ["C", 0.1684, 0.669, 0.0137], ["C", 0.3334, 0.0022, 0.0124], ["C", 0.167, 0.1686, 0.0137], ["C", 0.3334, 0.5014, 0.0133], ["C", 0.5014, 0.8358, 0.0132], ["C", 0.4993, 0.3336, 0.0132], ["C", 0.6668, 0.6671, 0.0152], ["C", 0.8345, 0.002, 0.0124], ["C", 0.667, 0.1684, 0.015], ["C", 0.8361, 0.5022, 0.0123], ["C", 0.0009, 0.8357, 0.0116], ["C", 0.0007, 0.3362, 0.0122], ["Si", 0.1667, 0.6669, 0.0534], ["Si", 0.3331, 0.0004, 0.053], ["Si", 0.1666, 0.1668, 0.0534], ["Si", 0.3331, 0.5001, 0.0534], ["Si", 0.5001, 0.8337, 0.0534], ["Si", 0.4995, 0.3329, 0.0534], ["Si", 0.6667, 0.6666, 0.0541], ["Si", 0.8338, 0.0004, 0.0531], ["Si", 0.6667, 0.1668, 0.0541], ["Si", 0.8342, 0.5004, 0.053], ["Si", 0.0002, 0.8339, 0.0527], ["Si", 0.0, 0.334, 0.0529], ["C", 0.1667, 0.5, 0.0667], ["C", 0.3333, 0.8333, 0.0667], ["C", 0.1667, 1.0, 0.0667], ["C", 0.3333, 0.3333, 0.0667], ["C", 0.5, 0.6667, 0.0667], ["C", 0.5, 0.1667, 0.0667], ["C", 0.6667, 0.5, 0.0667], ["C", 0.8333, 0.8333, 0.0667], ["C", 0.6667, 1.0, 0.0667], ["C", 0.8333, 0.3333, 0.0667], ["C", 0.0, 0.6667, 0.0667], ["C", 0.0, 0.1667, 0.0667], ["Si", 0.1667, 0.5, 0.1068], ["Si", 0.3333, 0.8333, 0.1068], ["Si", 0.1667, 1.0, 0.1068], ["Si", 0.3333, 0.3333, 0.1068], ["Si", 0.5, 0.6667, 0.1068], ["Si", 0.5, 0.1667, 0.1068], ["Si", 0.6667, 0.5, 0.1068], ["Si", 0.8333, 0.8333, 0.1068], ["Si", 0.6667, 1.0, 0.1068], ["Si", 0.8333, 0.3333, 0.1068], ["Si", 0.0, 0.6667, 0.1068], ["Si", 0.0, 0.1667, 0.1068], ["C", 0.1667, 0.6667, 0.1202], ["C", 0.3333, 0.0, 0.1202], ["C", 0.1667, 0.1667, 0.1202], ["C", 0.3333, 0.5, 0.1202], ["C", 0.5, 0.8333, 0.1202], ["C", 0.5, 0.3333, 0.1202], ["C", 0.6667, 0.6667, 0.1202], ["C", 0.8333, 0.0, 0.1202], ["C", 0.6667, 0.1667, 0.1202], ["C", 0.8333, 0.5, 0.1202], ["C", 0.0, 0.8333, 0.1202], ["C", 0.0, 0.3333, 0.1202], ["Si", 0.1667, 0.6667, 0.1603], ["Si", 0.3333, 0.0, 0.1603], ["Si", 0.1667, 0.1667, 0.1603], ["Si", 0.3333, 0.5, 0.1603], ["Si", 0.5, 0.8333, 0.1603], ["Si", 0.5, 0.3333, 0.1603], ["Si", 0.6667, 0.6667, 0.1603], ["Si", 0.8333, 0.0, 0.1603], ["Si", 0.6667, 0.1667, 0.1603], ["Si", 0.8333, 0.5, 0.1603], ["Si", 0.0, 0.8333, 0.1603], ["Si", 0.0, 0.3333, 0.1603], ["C", 1.0, 0.5, 0.1735], ["C", 0.1667, 0.8333, 0.1735], ["C", 0.0, 0.0, 0.1735], ["C", 0.1667, 0.3333, 0.1735], ["C", 0.3333, 0.6667, 0.1735], ["C", 0.3333, 0.1667, 0.1735], ["C", 0.5, 0.5, 0.1735], ["C", 0.6667, 0.8333, 0.1735], ["C", 0.5, 1.0, 0.1735], ["C", 0.6667, 0.3333, 0.1735], ["C", 0.8333, 0.6667, 0.1735], ["C", 0.8333, 0.1667, 0.1735], ["Si", 1.0, 0.5, 0.2137], ["Si", 0.1667, 0.8333, 0.2137], ["Si", 0.0, 0.0, 0.2137], ["Si", 0.1667, 0.3333, 0.2137], ["Si", 0.3333, 0.6667, 0.2137], ["Si", 0.3333, 0.1667, 0.2137], ["Si", 0.5, 0.5, 0.2137], ["Si", 0.6667, 0.8333, 0.2137], ["Si", 0.5, 1.0, 0.2137], ["Si", 0.6667, 0.3333, 0.2137], ["Si", 0.8333, 0.6667, 0.2137], ["Si", 0.8333, 0.1667, 0.2137], ["C", 0.1667, 0.6667, 0.2271], ["C", 0.3333, 0.0, 0.2271], ["C", 0.1667, 0.1667, 0.2271], ["C", 0.3333, 0.5, 0.2271], ["C", 0.5, 0.8333, 0.2271], ["C", 0.5, 0.3333, 0.2271], ["C", 0.6667, 0.6667, 0.2271], ["C", 0.8333, 0.0, 0.2271], ["C", 0.6667, 0.1667, 0.2271], ["C", 0.8333, 0.5, 0.2271], ["C", 0.0, 0.8333, 0.2271], ["C", 0.0, 0.3333, 0.2271], ["H", 0.1667, 0.6667, 0.2498], ["H", 0.3333, 0.0, 0.2498], ["H", 0.1667, 0.1667, 0.2498], ["H", 0.3333, 0.5, 0.2498], ["H", 0.5, 0.8333, 0.2498], ["H", 0.5, 0.3333, 0.2498], ["H", 0.6667, 0.6667, 0.2498], ["H", 0.8333, 0.0, 0.2498], ["H", 0.6667, 0.1667, 0.2498], ["H", 0.8333, 0.5, 0.2498], ["H", 0.0, 0.8333, 0.2498], ["H", 0.0, 0.3333, 0.2498], ["O", 0.835, 0.6362, 0.6176], ["O", 0.3474, 0.3684, 0.6651], ["O", 0.1153, 0.0659, 0.8149], ["O", 0.9708, 0.0141, 0.7605], ["O", 0.8079, 0.1707, 0.9659], ["O", 0.493, 0.9827, 0.7533], ["Ge", 0.1993, 0.2448, 0.6441], ["O", 0.1417, 0.6132, 0.8588], ["O", 0.8706, 0.0702, 0.8246], ["O", 0.0172, 0.0263, 0.9637], ["Ge", 0.0693, 0.1998, 0.8847], ["O", 0.9343, 0.8426, 0.908], ["Ge", 0.7526, 0.1133, 0.8084], ["O", 0.5641, 0.7927, 0.7687], ["O", 0.5036, 0.389, 0.8023], ["Ge", 0.0439, 0.7386, 0.699], ["Ge", 0.9953, 0.9223, 0.652], ["O", 0.8454, 0.1846, 0.6167], ["Ge", 0.1872, 0.6791, 0.9494], ["Si", 0.4124, 0.911, 0.8279], ["Si", 0.4958, 0.3644, 0.8366], ["O", 0.0154, 0.7717, 0.6643], ["O", 0.6465, 0.6629, 0.9208], ["O", 0.9844, 0.2301, 0.7346], ["O", 0.192, 0.9801, 0.8719], ["O", 0.0157, 0.4886, 0.6148], ["O", 0.1632, 0.3293, 0.6142], ["O", 0.9626, 0.5554, 0.713], ["O", 0.7799, 0.1126, 0.7726], ["Ge", 0.6604, 0.4166, 0.7417], ["O", 0.1862, 0.2022, 0.9119], ["O", 0.0285, 0.5264, 0.9633], ["O", 0.3059, 0.1857, 0.6179], ["O", 0.5459, 0.5064, 0.8554], ["O", 0.0877, 0.5944, 0.7647], ["O", 0.2566, 0.0159, 0.7491], ["Si", 0.6572, 0.6598, 0.9545], ["Ge", 0.4424, 0.7036, 0.7958], ["Ge", 0.7675, 0.1299, 0.9], ["O", 0.9439, 0.5741, 0.8158], ["O", 0.3181, 0.1724, 0.9643], ["O", 0.6076, 0.9605, 0.6671], ["Ge", 0.9616, 0.3364, 0.6385], ["O", 0.5218, 0.0258, 0.966], ["Si", 0.4188, 0.0645, 0.7372], ["O", 0.4056, 0.6318, 0.8767], ["O", 0.3309, 0.2519, 0.8452], ["O", 0.4693, 0.7953, 0.7152], ["Ge", 0.6637, 0.8435, 0.6534], ["Ge", 0.772, 0.4742, 0.639], ["O", 0.8309, 0.8852, 0.667], ["Ge", 0.0556, 0.1922, 0.8201], ["O", 0.7885, 0.4679, 0.7684], ["Si", 0.1142, 0.5907, 0.7308], ["O", 0.9966, 0.7928, 0.7778], ["O", 0.4345, 0.0415, 0.7034], ["Ge", 0.7591, 0.8224, 0.9027], ["Ge", 0.2432, 0.0682, 0.8385], ["O", 0.5714, 0.5158, 0.7483], ["O", 0.3287, 0.7644, 0.8084], ["Ge", 0.9532, 0.6139, 0.7808], ["Si", 0.543, 0.6559, 0.8569], ["O", 0.1128, 0.2958, 0.8523], ["Ge", 0.3244, 0.8265, 0.6291], ["Si", 0.0177, 0.8958, 0.8776], ["Si", 0.6634, 0.1725, 0.9542], ["O", 0.7227, 0.9587, 0.9123], ["Ge", 0.066, 0.9259, 0.7514], ["O", 0.3414, 0.009, 0.8198], ["O", 0.9756, 0.0211, 0.8706], ["O", 0.6663, 0.842, 0.6166], ["O", 0.1388, 0.0821, 0.6646], ["O", 0.3314, 0.6723, 0.9656], ["O", 0.8037, 0.6619, 0.9658], ["O", 0.1729, 0.8289, 0.6153], ["O", 0.8463, 0.4454, 0.8671], ["O", 0.7932, 0.2863, 0.8186], ["O", 0.6644, 0.8075, 0.9667], ["Ge", 0.4282, 0.4251, 0.7726], ["O", 0.6672, 0.1825, 0.9204], ["O", 0.6633, 0.3146, 0.9666], ["O", 0.6587, 0.4916, 0.6639], ["O", 0.3323, 0.6772, 0.6154], ["O", 0.6644, 0.3334, 0.6155], ["O", 0.2745, 0.2942, 0.7546], ["O", 0.7322, 0.9704, 0.7293], ["O", 0.5764, 0.9879, 0.8171], ["O", 0.9562, 0.7524, 0.858], ["O", 0.5847, 0.2876, 0.8463], ["O", 0.5063, 0.5094, 0.6157], ["O", 0.2254, 0.7098, 0.9132], ["O", 0.1925, 0.4943, 0.7317], ["Ge", 0.1705, 0.1801, 0.9489], ["Ge", 0.979, 0.6047, 0.8512], ["O", 0.9872, 0.9704, 0.6165], ["O", 0.3976, 0.8771, 0.862], ["O", 0.9939, 0.8458, 0.7186], ["O", 0.3472, 0.5257, 0.7838], ["O", 0.5404, 0.7032, 0.8247], ["Ge", 0.4521, 0.899, 0.6884], ["Ge", 0.1384, 0.3432, 0.7549], ["Ge", 0.5088, 0.5067, 0.6525], ["O", 0.3051, 0.8086, 0.6654], ["O", 0.1759, 0.8246, 0.9643], ["O", 0.5335, 0.6711, 0.6652], ["O", 0.8624, 0.4027, 0.6586], ["O", 0.5158, 0.5168, 0.9668], ["O", 0.1703, 0.3286, 0.965], ["Ge", 0.2957, 0.7097, 0.8794], ["O", 0.0773, 0.3072, 0.7913], ["O", 0.0565, 0.2843, 0.6608], ["O", 0.7181, 0.1539, 0.8663], ["O", 0.698, 0.7813, 0.8682], ["Si", 0.5668, 0.8885, 0.742], ["Si", 0.7388, 0.2979, 0.8501], ["Si", 0.869, 0.0776, 0.7489], ["O", 0.5196, 0.2377, 0.7452], ["O", 0.4781, 0.9827, 0.6161], ["O", 0.9546, 0.2419, 0.9035], ["O", 0.2034, 0.7545, 0.7163]]}, "definitions": "The barrier for holes is the channel's valence edge less the insulator's, and that for electrons is the insulator's conduction edge less the channel's. By our own rule, the glass's valence edge passes over one filled level for every 20 anions, which in oxides usually puts it 0.2 to 0.7 eV under the highest, and with nitrogen can put it further. Its conduction edge passes over up to as many empty levels that are spread over fewer than ten atoms.", "run_times": ["r²SCAN and HSE06 on the channel's crystal (8 atoms): 8 s on 16 vCPUs (Intel Xeon).", "melt, quench and vibrations of the glass with PET-MAD, 6 runs (111 atoms): 1,515 to 1,641 s each on 4 vCPUs (AMD EPYC).", "r²SCAN relaxation of the glass in the DFT code, 6 runs (111 atoms): 100 to 684 s each on 16 vCPUs (AMD EPYC).", "levels of the glass in the DFT code, once with HSE06 and twice with dielectric-dependent PBE0, 6 runs (111 atoms): 326 to 715 s each on 16 vCPUs (AMD EPYC, Intel Xeon).", "melt and quench of the insulator on the channel with PET-MAD, 10 runs (288 atoms): 1,111 to 2,542 s each on 16 vCPUs (AMD EPYC).", "r²SCAN relaxation of the stack in the DFT code, 10 runs (384 atoms): 179 to 761 s each on 16 vCPUs (AMD EPYC, Intel Xeon)."]}